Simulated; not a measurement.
{"formula": "EuWO4", "space_group": "I4_1/a", "property": "relaxed structure and ground state", "method": {"name": "RPBE", "program": "dft", "in_general": "The crystal is relaxed with density functional theory in a plane-wave PAW code, using RPBE, a GGA functional, with spin. DFT starts from a learned potential's guess (PET-MAD or PET-OMat) where that lies near the starting structure, and from the starting structure too where the guess goes far. A few collinear magnetic orders are tried wherever a moment survives, and the relaxation keeps the starting symmetry unless such an order lowers it. All this is at 0 K, for perfectly ordered crystals, without zero-point energy, spin–orbit coupling, a Hubbard U or long-range dispersion forces."}, "notes": ["Eu's 4f electrons are in the valence. Functionals often place such levels poorly, and we haven't tested RPBE on them."], "values": {"volume_Å3_per_atom": 15.53, "density_g_per_cm3": 7.13, "formation_energy_eV_per_atom": -2.515, "band_gap_eV": 0.3, "least_direct_gap_eV": 0.3, "magnetic_order": "ferromagnetic", "net_spin_moment_μB_per_formula_unit": 7.0, "largest_atomic_spin_moment_μB": 6.71}, "structure": {"origin_choice": 2, "cell": {"a": 5.519, "c": 12.235}, "sites": [["Eu", "4a", 0, 0.25, 0.125], ["W", "4b", 0, 0.25, 0.625], ["O", "16f", 0.136, 0.0109, 0.7057]], "relaxed_in": "RPBE", "starting_structure": "a calculated one from the Open Quantum Materials Database", "before_relaxation": {"space_group": "I4_1/a", "origin_choice": 2, "cell": {"a": 5.283, "c": 11.446}, "sites": [["Eu", "4a", 0, 0.25, 0.125], ["W", "4b", 0, 0.25, 0.625], ["O", "16f", 0.154, 0.0097, 0.7117]]}}, "notes_on_the_results": {"notes": ["Relaxed EuWO₄: space group I4_1/a, 12 atoms in the primitive cell, 15.53 Å³ per atom, 7.13 g/cm³", "Neighbours: Eu has 8 O (4 at 2.63 and 4 at 2.66 Å) [EuO₈ triangular dodecahedron]. W has 4 O at 1.81 Å [WO₄ tetrahedron, angles 107 to 114°]. O has 1 W at 1.81 Å and 2 Eu at 2.63 and 2.66 Å. The shortest Eu–W distance is 3.90 Å.", "Formation energy: −2.515 eV per atom, from hcp Eu (space group P6_3/mmc, ferromagnetic in RPBE; RPBE puts this form 24 meV per atom lower than bcc Eu), bcc W (space group Im-3m) and O₂ molecules.", "Magnetism: ferromagnetic, with a net moment of 7.00 μB per formula unit (μ₀M = 0.876 T). The moments within atomic spheres, whose radii are about 0.4 of each atom's shortest bond and so grow with it, are Eu 6.71, W 0.05 μB.", "This is the lowest state found from six collinear starts. On the structure relaxed from parallel spins, rougher runs with fewer k-points give the states these energies in meV per Eu, by the share of Eu–Eu pairs that are opposed: parallel, 0; half at 4.12 Å and none at 5.52 Å, +1.7; 1/4 at 4.12 Å and half at 5.52 Å, +2.0; half at 4.12 Å and all at 5.52 Å, +2.2; all at 4.12 Å and none at 5.52 Å, +2.6. With the full k-points, and relaxed only where that promised a gain, the best other state lies 1.7 meV per Eu higher. The list leaves out further states, from +2.4 up.", "Band gap (RPBE): 0.30 eV, direct, at Γ. Both edges belong to the majority spin. The valence bands are as high at the zone-boundary point k = (0.5, 0.5, 0), to within 0.01 eV. Here k is in the reciprocal axes of the conventional cell."]}, "run_times": {"this_calculation": ["The learned potential PET-OMat, first guess at the structure, which DFT may not use (12 atoms): 13 s on 4 vCPUs (AMD EPYC).", "RPBE single point, 8 runs (spin-polarised): from 10 s (12 atoms, 75 k-points) to 25 s (12 atoms, 200 k-points) on 4 vCPUs, summing to 2.5 min.", "RPBE single point, 4 runs (24 atoms, spin-polarised): from 5 s (32 k-points, light settings) to 43 s (100 k-points) on 16 vCPUs, summing to 61 s.", "RPBE relaxation (12 atoms, 128 k-points, spin-polarised, 7 steps): 21 s on 16 vCPUs (AMD EPYC).", "RPBE single point with band energies (12 atoms, 200 k-points, bands at 98 k-points, spin-polarised): 20 s on 16 vCPUs (AMD EPYC).", "RPBE single point with band energies (12 atoms, 200 k-points, bands at 18 k-points, spin-polarised): 52 s on 4 vCPUs (Intel Xeon).", "Together these used 41 vCPU-minutes."]}}